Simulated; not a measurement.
{"formula": "LiPuBi", "space_group": "P6_3/mmc", "property": "relaxed structure and formation energy", "method": {"name": "r²SCAN", "program": "dft", "known_error": "On compounds of Pa to Cm in our tests, with or without rVV10, it missed over 50 measured formation enthalpies by 0.07 to 0.08 eV per atom and 147 volumes by 2.2% on average."}, "notes": ["A learned potential took the relaxation's first steps, and DFT finished it. No distortion of lower symmetry was looked for, except any that an order of spins or orbitals brings, so the crystal may be unstable against one.", "The hull is built from a list of measured and predicted phases of these elements, in the same method. Most of those were relaxed by a learned potential and then loosely by DFT, which in a few left the potential's cell as it was.", "In our tests the cohesive energies of Th to Cm missed by up to 1 eV per atom.", "Without spin–orbit coupling, which lowers free atoms of Tl, Pb, Bi and Po, the cohesive energy is too high.", "The density takes Pu's mass number as 244.", "The states at the Fermi level are averaged over about 0.1 eV.", "Our list of phases has no other structure of this formula, so none was compared.", "A partly filled 5f shell has several states in r²SCAN, and a calculation can end in one that is up to 0.1 eV per atom above the lowest, with another gap and another ranking of the magnetic orders. In our tests, r²SCAN's volumes for metals with moments on plutonium ran from 6% too small to 10% too large.", "The moments on plutonium are the spins alone, without the orbital moment, which opposes the spin and is usually as large or larger. The real moments on plutonium, and their order, may be quite different, and in many such metals they vanish. With five 5f electrons plutonium's real moment is about 1 μB at most, and with six it is zero, so a larger spin here doesn't mean a larger real moment.", "Plutonium has no stable isotope, so this crystal is radioactive.", "DFT can miss strong correlation in the 5f bands of plutonium, so the real states at the Fermi level may be quite different.", "r²SCAN can give a metal moments that are too large, or that the real one lacks, and can choose the wrong order."], "values": {"formation_energy_eV_per_atom": -0.7, "energy_above_hull_meV_per_atom": 0, "cohesive_energy_eV_per_atom": 3.07, "band_gap_eV": 0.0, "states_at_fermi_level_per_eV_per_atom": 1.01, "unenhanced_sommerfeld_coefficient_mJ_per_K2_per_mol_of_atoms": 2.38, "density_g_per_cm3": 10.09, "volume_Å3_per_atom": 25.24, "magnetic_order": "ferromagnetic", "kind_of_order_is_decided_in_this_method": true, "net_moment_μB_per_formula_unit": 6.0, "formation_energy_with_spin_orbit_eV_per_atom": -0.646, "band_gap_with_spin_orbit_eV": 0.0, "states_at_fermi_level_with_spin_orbit_per_eV_per_atom": null, "dimensions_of_bonding": 3, "is_polar": false, "nearest_neighbours_Å": {"Li–Bi": 2.86, "Li–Pu": 3.37}, "neighbours": {"Li": "5 Bi (3 at 2.86 and 2 at 3.55 Å) and 6 Pu at 3.37 Å", "Pu": "6 Li at 3.37 Å, 6 Bi at 3.37 Å and 2 Pu at 3.55 Å", "Bi": "5 Li (3 at 2.86 and 2 at 3.55 Å) and 6 Pu at 3.37 Å"}, "lowest_mixture_of_other_formulas": [{"formula": "Pu5Bi3", "space_group": "P6_3/mcm", "share_of_atoms": 0.444, "formation_energy_eV_per_atom": -0.71, "structure_is_by_analogy": true}, {"formula": "Li3PuBi2", "space_group": "P-3m1", "share_of_atoms": 0.333, "formation_energy_eV_per_atom": -0.714, "structure_is_by_analogy": true}, {"formula": "Li3Bi", "space_group": "P6_3/mmc", "share_of_atoms": 0.222, "formation_energy_eV_per_atom": -0.631, "structure_is_from": "the Materials Project"}], "energy_above_that_mixture_meV_per_atom": -6}, "structure": {"cell": {"a": 4.96, "c": 7.108}, "sites": [["Li", "2c", "1/3", "2/3", 0.25], ["Pu", "2a", 0, 0, 0], ["Bi", "2d", "1/3", "2/3", 0.75]], "relaxed_in": "r²SCAN", "before_relaxation": {"source": "a calculated one from the Open Quantum Materials Database", "space_group": "P6_3/mmc", "cell": {"a": 4.935, "c": 6.978}, "sites": [["Li", "2c", "1/3", "2/3", 0.25], ["Pu", "2a", 0, 0, 0], ["Bi", "2d", "1/3", "2/3", 0.75]]}}, "notes_on_the_results": {"notes": ["The values with spin–orbit coupling rest on a further run, with no atom moved and the spins started along c. All the others leave it out. With Pa to Cm we haven't tested the coupling's effect on the formation energy against measurement, and it can differ much between functionals and between programs. The states vary steeply with energy near the Fermi level, so their average can be far from the density at that level itself.", "The formation energy is relative to bcc Li, distorted δ-Pu (not its usual form, antiferromagnetic in r²SCAN, unlike the real metal) and rhombohedral Bi.", "The relaxed crystal is itself among the listed phases, one from OQMD."]}, "run_times": {"relaxation_and_ground_state": ["The learned potential PET-OMat, first guess at the structure, which DFT may not use (6 atoms): 11 s on 4 vCPUs (AMD EPYC).", "r²SCAN single point, 9 runs (spin-polarised): from 28 s (6 atoms, 384 k-points, light settings) to 2.8 min (24 atoms, 96 k-points, light settings) on 4 vCPUs, summing to 11 min.", "r²SCAN single point, 4 runs (spin-polarised): from 11 s (6 atoms, 700 k-points) to 3.1 min (12 atoms, 280 k-points) on 16 vCPUs (AMD EPYC), summing to 5.5 min.", "r²SCAN relaxation, 5 runs (spin-polarised): from 98 s (6 atoms, 288 k-points, 4 steps) to 27 min (24 atoms, 72 k-points, 5 steps) on 4 vCPUs, summing to 44 min.", "r²SCAN single point with band energies, 2 runs (6 atoms, 1,008 k-points, spin-polarised): 46 s (bands at 18 k-points) and 2.4 min (bands at 146 k-points) on 4 vCPUs (Intel Xeon).", "r²SCAN single point with density of states (6 atoms, 144 k-points, 1,152-point k-mesh for the density of states, spin-polarised): 46 s on 4 vCPUs (Intel Xeon 6975P-C).", "r²SCAN+SOC single point with density of states (6 atoms, 144 k-points, 1,152-point k-mesh for the density of states): 11 min on 4 vCPUs (Intel Xeon 6975P-C).", "Together these used 6.1 vCPU-hours."]}}